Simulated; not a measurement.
{"formula": "Na3Mg2NpO6", "space_group": "C2/m", "property": "relaxed structure and formation energy", "method": {"name": "r²SCAN+U (U = 1 eV on Np)", "program": "dft", "known_error": "On 18 oxides and halides of Np and Pu in our tests, each left out of the fit of its elements' energies, it missed measured formation enthalpies by 0.04 eV per atom on average, but, partly against estimated enthalpies, it put some halides 0.05 to 0.27 too low."}, "notes": ["A learned potential took the relaxation's first steps, and DFT finished it. No distortion of lower symmetry was looked for, except any that an order of spins or orbitals brings, so the crystal may be unstable against one.", "The values with spin–orbit coupling rest on a further run, with no atom moved and the spins started along c. All the others leave it out.", "The hull is built from a list of measured and predicted phases of these elements, in the same method. Most of those were relaxed by a learned potential and then loosely by DFT, which in a few left the potential's cell as it was.", "The energies of the metals with a U, and of O₂, F₂ and Cl₂, each have a shift that is fitted to measured formation enthalpies.", "A label such as Na1 counts that element's sites, in the structure's order.", "The formation energy is relative to bcc Na, hcp Mg, Np's fitted energy and O₂'s fitted energy.", "Our list of phases has no other structure of this formula, so none was compared.", "The moments on neptunium are the spins alone, without the orbital moment, which opposes the spin and is usually as large or larger. The real moments on neptunium, and their order, may be quite different, or they may vanish.", "Neptunium has no stable isotope, so this crystal is radioactive.", "The formation energy isn't corrected for spin–orbit coupling.", "In our tests on NpO₂ and PuO₂, the gap in r²SCAN+U was 0.9 to 1.4 eV too narrow (against the measured gaps in McCleskey et al., J. Appl. Phys. 113, 013515, 2013).", "With spin–orbit coupling a gap in r²SCAN+U is usually too narrow, so it needn't be nearer the real one than the gap without.", "r²SCAN+U can choose the wrong magnetic order, or give one to a crystal that really has none."], "caution": "Some of these results are doubtful; see the notes after them.", "values": {"formation_energy_eV_per_atom": -2.658, "energy_above_hull_meV_per_atom": 44, "band_gap_eV": 1.82, "gap_is_direct": true, "least_direct_gap_eV": 1.82, "density_g_per_cm3": 5.28, "volume_Å3_per_atom": 11.81, "magnetic_order": "ferromagnetic", "kind_of_order_is_decided_in_this_method": false, "net_moment_μB_per_formula_unit": 2.0, "band_gap_with_spin_orbit_eV": 1.69, "dimensions_of_bonding": 3, "is_polar": false, "nearest_neighbours_Å": {"Mg–O": 2.14, "Np–O": 2.14, "Na–O": 2.37}, "neighbours": {"Na1": "6 O (2 at 2.41 and 4 at 2.42 Å) [NaO₆ octahedron, angles 82 to 98°]", "Na2": "6 O (2 at 2.37, 2 at 2.42 and 2 at 2.49 Å) [NaO₆ octahedron, angles 81 to 101°]", "Mg": "6 O (2 at 2.14, 2 at 2.15 and 2 at 2.16 Å) [MgO₆ octahedron, angles 85 to 95°]", "Np": "6 O (2 at 2.14 and 4 at 2.16 Å) [NpO₆ octahedron, angles 85 to 95°]", "O1": "1 Np at 2.14 Å, 2 Mg at 2.15 Å and 3 Na (1 at 2.41 and 2 at 2.49 Å)", "O2": "2 Mg at 2.14 and 2.16 Å, 1 Np at 2.16 Å and 3 Na (1 at 2.37 and 2 at 2.42 Å)"}, "shortest_distances_of_other_pairs_Å": {"Na–Na": 3.09, "Mg–Np": 3.17, "Mg–Mg": 3.17, "Na–Mg": 3.22, "Na–Np": 3.29}, "lowest_mixture_of_other_formulas": [{"formula": "Na3NpO4", "space_group": "Fmmm", "share_of_atoms": 0.667, "formation_energy_eV_per_atom": -2.529}, {"formula": "MgO", "space_group": "Fm-3m", "share_of_atoms": 0.333, "formation_energy_eV_per_atom": -3.047, "structure_is_from": "the Materials Project"}], "energy_above_that_mixture_meV_per_atom": 44}, "structure": {"cell": {"a": 5.497, "b": 9.509, "c": 5.707, "beta": 108.17}, "sites": [["Na", "2a", 0, 0, 0], ["Na", "4g", 0, 0.3245, 0], ["Mg", "4h", 0, 0.1669, 0.5], ["Np", "2d", 0, 0.5, 0.5], ["O", "4i", 0.235, 0, 0.707], ["O", "8j", 0.2373, 0.3337, 0.7081]], "relaxed_in": "r²SCAN+U (U = 1 eV on Np)", "before_relaxation": {"source": "a calculated one from the Alexandria database", "space_group": "C2/m", "cell": {"a": 5.531, "b": 9.611, "c": 5.796, "beta": 108.25}, "sites": [["Na", "2a", 0, 0, 0], ["Na", "4g", 0, 0.3254, 0], ["Mg", "4h", 0, 0.1668, 0.5], ["Np", "2d", 0, 0.5, 0.5], ["O", "4i", 0.2377, 0, 0.7065], ["O", "8j", 0.2346, 0.3341, 0.7066]]}}, "notes_on_the_results": {"notes": ["The lowest orders that were compared lie within 1 meV per magnetic atom of each other, so in this method the crystal would order only below about 10 K, if at all, unless other pairs of spins couple more strongly.", "Through its 6 O, each Na shares edges with 6 Na, 4 Mg and 2 Np, and corners with 4 Mg and 2 Np. Through its 6 O, Mg shares edges with 6 Na, 3 Mg and 3 Np, and corners with 6 Na. Through its 6 O, Np shares edges with 6 Na and 6 Mg, and corners with 6 Na.", "The magnetic order is undecided, since the lowest states are too close to rank with confidence.", "Occupations of the f shells' natural orbitals, out of 1 for each spin, with U = 1 eV on Np: Np, majority 1.00 × 2, 0.31, 0.29, 0.19, 0.10, 0.09 and minority 0.20, 0.17 × 2, 0.08 × 2, 0.06, 0.00. These 5f orbitals are found without spin–orbit coupling, which would mix them, so the real states are combinations of them.", "The electrons with a U may settle in several states, and this is the lowest that a search found in this cell.", "The band gap is direct, at the zone-boundary point k = (0, 0, 0.5). Both edges of the gap belong to the majority spin. Here k is in the reciprocal axes of the conventional cell."]}, "run_times": {"relaxation_and_ground_state": ["The learned potential PET-OMat, first guess at the structure, which DFT may not use (12 atoms): 8 s on 4 vCPUs (Intel Xeon).", "r²SCAN+U single point, 12 runs: from 4 s (12 atoms, 36 k-points, light settings) to 62 s (12 atoms, 80 k-points, spin-polarised) on 4 vCPUs, summing to 4.7 min.", "r²SCAN+U single point, 5 runs (spin-polarised): from 12 s (24 atoms, 24 k-points, light settings) to 86 s (24 atoms, 147 k-points) on 16 vCPUs (Intel Xeon), summing to 3.5 min.", "r²SCAN+U search for the lowest filling of the orbitals, 2 runs (12 atoms, 3×3×3 k-mesh, spin-polarised, light settings): 10 s each on 4 vCPUs.", "r²SCAN+U relaxation (12 atoms, 80 k-points, spin-polarised, 7 steps): 63 s on 16 vCPUs (Intel Xeon).", "r²SCAN+U single point with band energies, 2 runs (12 atoms, 294 k-points, spin-polarised): 32 s (bands at 17 k-points) and 40 s (bands at 151 k-points) on 16 vCPUs (Intel Xeon).", "r²SCAN+U single point with band energies (12 atoms, 36 k-points, bands at 14 k-points, spin-polarised): 19 s on 4 vCPUs (Intel Xeon).", "r²SCAN+U+SOC single point with band energies, 2 runs (12 atoms, 36 k-points): 21 s (bands at 14 k-points) and 2.1 min (with a search for the band edges over many further k-points) on 16 vCPUs.", "Together these used 2.6 vCPU-hours."]}}